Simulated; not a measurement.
{"formula": "C13H9ClO2", "space_group": "P-1", "property": "band gap under pressure", "method": {"name": "r²SCAN+rVV10, from cells of slightly less and more volume with the shape and atoms relaxed, at 0 K", "program": "dft", "known_error": "In our tests of r²SCAN on nine mostly stiff crystals without moments, the gap's dE/d ln V was on average 1.0 eV from the measured one and its dE/dP 7 meV per GPa, though a soft crystal's error per GPa can be many times that."}, "notes": ["Its molecules, chains or layers are only weakly bound to one another, so the modulus, and any slope per GPa, is rough.", "The remaining notes are on the crystal's structure and ground state.", "In a crystal of molecules, the gap in r²SCAN+rVV10 was typically 35 to 45% narrower than by G₀W₀ in our tests."], "caution": "Some of these results are doubtful; see the notes after them.", "values": {"gap_slope_with_pressure_meV_per_GPa": -52.0, "gap_slope_with_log_volume_eV": 0.61, "least_direct_gap_slope_with_log_volume_eV": 0.5, "hydrostatic_bulk_modulus_GPa": 11.7}, "structure": {"cell": {"a": 5.936, "b": 8.275, "c": 11.254, "alpha": 108.43, "beta": 103.12, "gamma": 92.93}, "sites": [["C", "2i", 0.0064, 0.4869, 0.3446], ["C", "2i", 0.0561, 0.6989, 0.6853], ["C", "2i", 0.0844, 0.2316, 0.651], ["C", "2i", 0.1569, 0.4057, 0.6831], ["C", "2i", 0.149, 0.8354, 0.4078], ["C", "2i", 0.2405, 0.0309, 0.8981], ["C", "2i", 0.2409, 0.5542, 0.402], ["C", "2i", 0.3125, 0.7279, 0.4337], ["C", "2i", 0.3384, 0.2005, 0.9649], ["C", "2i", 0.3544, 0.9295, 0.8126], ["C", "2i", 0.3529, 0.8349, 0.1416], ["C", "2i", 0.4452, 0.0059, 0.2096], ["C", "2i", 0.4581, 0.7308, 0.0526], ["H", "2i", 0.0842, 0.9773, 0.9137], ["H", "2i", 0.2099, 0.1473, 0.6719], ["H", "2i", 0.2013, 0.9715, 0.4315], ["H", "2i", 0.1951, 0.7824, 0.1567], ["H", "2i", 0.3387, 0.4581, 0.7285], ["H", "2i", 0.3638, 0.4665, 0.4186], ["H", "2i", 0.3599, 0.0897, 0.2757], ["H", "2i", 0.381, 0.5998, -0.0036], ["H", "2i", 0.4954, 0.7785, 0.4776], ["O", "2i", 0.0739, 0.2062, 0.3474], ["O", "2i", 0.2813, 0.7542, 0.756], ["Cl", "2i", 0.207, 0.3291, 0.0777]], "relaxed_in": "r²SCAN+rVV10", "starting_structure": "a measured one from the Crystallography Open Database"}, "ground_state": {"method": "r²SCAN+rVV10", "program": "dft", "energy_above_hull_meV_per_atom": 224, "band_gap_eV": 3.6, "magnetic_order": "none"}, "notes_on_the_results": {"notes": ["With 2% less and more volume (steps of 0.02 in ln V), and the shape and atoms relaxed, the pressure changes by +0.25 and −0.21 GPa, which is a bulk modulus of 11.7 GPa. Each 1% of volume changes a by 0.38%, b by 0.19% and c by 0.43%, and the angles too.", "The r²SCAN+rVV10 gap changes by −13 meV when squeezed and by +11 meV when stretched, so dE/d ln V is 0.61 eV and dE/dP is −52.0 meV per GPa.", "The least direct gap changes by −11 meV when squeezed and by +9 meV when stretched, so its dE/d ln V is 0.50 eV and its dE/dP is −42.5 meV per GPa.", "A slope of under 1 eV in the volume is within the method's error, so even its sign is unsure.", "The remaining notes are on the crystal's structure and ground state.", "Its volume ends 8% smaller than in the measured structure from which it began. The calculation leaves out thermal and zero-point expansion."]}, "run_times": {"this_property": ["r²SCAN+rVV10 relaxation in a fixed cell, 11 runs (50 atoms, 84 k-points): from 33 s (6 steps) to 3.0 min (9 steps) on 16 vCPUs, summing to 13 min.", "r²SCAN+rVV10 single point with band energies, 3 runs (50 atoms): from 11 s (24 k-points, bands at 56 k-points) to 26 s (24 k-points, bands at 83 k-points) on 16 vCPUs, summing to 61 s.", "Together these used 3.8 vCPU-hours."]}}